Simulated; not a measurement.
{"formula": "SrCuInS3", "space_group": "P2_1/m", "property": "large polarons", "method": {"name": "r²SCAN, by Fröhlich's model and Feynman's solution of it, from the band masses, the Born charges and the vibrations at Γ", "program": "dft", "known_error": "In our tests on six simple semiconductors and halides, the electrons' coupling lay within 20% of the value that follows from measurements in five (listed by Devreese, arXiv:cond-mat/0004497) and was half of it in CuCl (whose measured phonon we took from memory), and holes, edges of d or f bands and compounds of Pb, Bi or Po weren't tested."}, "notes": ["Spin–orbit coupling is left out. Where an edge is made of the levels of In, other than s levels, it can change that carrier's mass severalfold, and the other values change with the mass.", "Masses are in electron masses, at the polar phonons' energy from each band edge, and α is the Fröhlich coupling. The model leaves out short-range forces, which can trap a carrier whatever its α.", "Here k is in the reciprocal vectors of the cell that is given.", "The remaining notes are on the crystal's structure and ground state.", "r²SCAN puts Cu's and Ag's filled d levels too high, so such a compound's gap is typically 0.6 to 1.1 eV too narrow, and can close."], "caution": "Some of these results are doubtful; see the notes after them.", "structure": {"cell": {"a": 8.117, "b": 3.914, "c": 8.478, "beta": 104.28}, "sites": [["Sr", "2e", 0.1881, 0.25, 0.2435], ["Cu", "2e", 0.0696, 0.25, 0.5795], ["In", "2e", 0.667, 0.25, 0.1561], ["S", "2e", 0.1117, 0.25, 0.8631], ["S", "2e", 0.56, 0.25, 0.8422], ["S", "2e", 0.7754, 0.25, 0.4702]], "relaxed_in": "r²SCAN", "starting_structure": "a calculated one from the Open Quantum Materials Database"}, "values": {"electron_frohlich_coupling": 1.03, "electron_polaron_binding_meV": 33, "electron_polaron_mass_m_e": 0.32, "hole_frohlich_coupling": 3.24, "hole_polaron_binding_meV": 107, "hole_polaron_mass_m_e": null, "mean_longitudinal_polar_phonon_meV": 31}, "ground_state": {"method": "r²SCAN", "program": "dft", "energy_above_hull_meV_per_atom": 48, "magnetic_order": "none"}, "notes_on_the_results": {"notes": ["ε∞ is 6.42 and ε₀ is 16.4, and 1/ε∞ − 1/ε₀, as a mean over directions, is 0.0945. The longitudinal polar modes that screen most lie between 22 and 37 meV.", "Electrons, at Γ: the conductivity mass is 0.27, and α uses ⟨√m⟩² = 0.27. Summed over the polar modes, α is 1.03, and with a mean phonon of 31 meV the length √(ħ/2mω) is 21.2 Å. The polaron is bound by 32.7 meV, and its mass is 0.32. Another valley at the zone-boundary point k = (0, 0, 0.5), 0.12 eV further from the gap, is left out.", "Holes, at the zone-boundary point k = (0, 0, 0.5): the conductivity mass is 1.2, and α uses ⟨√m⟩² = 2.9. Summed over the polar modes, α is 3.24, and with a mean phonon of 31 meV the length √(ħ/2mω) is 6.5 Å. The polaron is bound by 107 meV, and its mass is 7.4. With the band's anisotropy, the coupling is taken to add to the polaron's mass as α = 5.80 would in a round band. By direction and band, the masses run from about 0.44 to 50 or more, so one mass stands for them only roughly. The polaron's mass counts as no value, since at so strong a coupling it rises steeply with any error in α, and the carrier may trap itself.", "With so narrow a calculated gap, ε∞ and a light band's mass can be far off, and the polarons' values with them."]}, "run_times": {"this_property": ["r²SCAN DFPT Γ-point phonons, permittivity and Born charges with their ground state (12 atoms, 80 k-points, further k-points of its own for the field's response): 91 s on 16 vCPUs (Intel Xeon).", "r²SCAN single point with band energies, 2 runs (12 atoms, 80 k-points, bands at 105 k-points): 13 to 14 s each on 16 vCPUs (Intel Xeon).", "r²SCAN single point with band energies, 5 runs (12 atoms, 80 k-points): from 12 s to 15 s (both of those: bands at 15 k-points) on 4 vCPUs (Intel Xeon), summing to 67 s.", "Together these used 36 vCPU-minutes."]}}